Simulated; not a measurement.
{"formula": "Na2Ga2Te3", "space_group": "C2/m", "property": "relaxed structure and formation energy", "method": {"name": "r²SCAN+rVV10", "program": "dft"}, "notes": ["A learned potential took the relaxation's first steps, and DFT finished it. No distortion of lower symmetry was looked for, except any that an order of spins or orbitals brings, so the crystal may be unstable against one.", "The values with spin–orbit coupling rest on a further run, with no atom moved. All the others leave it out.", "The hull is built from a list of measured and predicted phases of these elements, in the same method. Most of those were relaxed by a learned potential and then loosely by DFT, which in a few left the potential's cell as it was.", "A label such as Na1 counts that element's sites, in the structure's order.", "The formation energy is relative to bcc Na, α-Ga and trigonal Te.", "Our list of phases has no other structure of this formula, so none was compared.", "The gap in r²SCAN+rVV10 is typically 20 to 30% too narrow, by our tests."], "values": {"formation_energy_eV_per_atom": -0.747, "energy_above_hull_meV_per_atom": 0, "cohesive_energy_eV_per_atom": 3.01, "band_gap_eV": 1.56, "gap_is_direct": false, "least_direct_gap_eV": 1.59, "density_g_per_cm3": 4.61, "volume_Å3_per_atom": 29.27, "magnetic_order": "none", "formation_energy_with_spin_orbit_eV_per_atom": -0.741, "band_gap_with_spin_orbit_eV": 1.47, "least_direct_gap_with_spin_orbit_eV": 1.49, "dimensions_of_bonding": 3, "is_polar": false, "nearest_neighbours_Å": {"Ga–Ga": 2.41, "Ga–Te": 2.66, "Na–Te": 3.22}, "neighbours": {"Na1": "6 Te (2 at 3.22 and 4 at 3.25 Å) [NaTe₆ octahedron, angles 83 to 97°]", "Na2": "6 Te (4 at 3.32 and 2 at 3.34 Å) [NaTe₆ octahedron, angles 80 to 100°]", "Na3": "6 Te (2 at 3.22, 2 at 3.24 and 2 at 3.25 Å) [NaTe₆ octahedron, angles 83 to 98°]", "Ga": "1 Ga at 2.41 Å and 3 Te at 2.66 Å [GaTe₃, with angles of 106°]", "Te1": "2 Ga at 2.66 Å (106° apart) and 4 Na (1 at 3.22, 2 at 3.25 and 1 at 3.34 Å)", "Te2": "2 Ga at 2.66 Å (107° apart) and 4 Na at 3.22 to 3.32 Å"}, "shortest_distances_of_other_pairs_Å": {"Na–Ga": 3.96}, "lowest_mixture_of_other_formulas": [{"formula": "GaTe", "space_group": "C2/m", "share_of_atoms": 0.571, "formation_energy_eV_per_atom": -0.416, "structure_is_from": "the Materials Project"}, {"formula": "Na2Te", "space_group": "Fm-3m", "share_of_atoms": 0.429, "formation_energy_eV_per_atom": -1.104, "structure_is_from": "the Materials Project"}], "energy_above_that_mixture_meV_per_atom": -36}, "structure": {"cell": {"a": 7.401, "b": 12.826, "c": 8.978, "beta": 105.96}, "sites": [["Na", "2a", 0, 0, 0], ["Na", "2d", 0, 0.5, 0.5], ["Na", "4g", 0, 0.3314, 0], ["Ga", "8j", 0.0464, 0.1664, 0.6395], ["Te", "4i", 0.2513, 0, 0.7585], ["Te", "8j", 0.2478, 0.1672, 0.2435]], "relaxed_in": "r²SCAN+rVV10", "before_relaxation": {"source": "a calculated one, made by putting other elements into a structure from the Materials Project or the Crystallography Open Database and relaxing it with the learned potential PET-OMat", "space_group": "C2/m", "cell": {"a": 7.507, "b": 13.012, "c": 9.233, "beta": 105.73}, "sites": [["Na", "2a", 0, 0, 0], ["Na", "2d", 0, 0.5, 0.5], ["Na", "4g", 0, 0.3282, 0], ["Ga", "8j", 0.0454, 0.1659, 0.6384], ["Te", "4i", 0.2481, 0, 0.7599], ["Te", "8j", 0.2493, 0.1678, 0.2453]]}}, "notes_on_the_results": {"notes": ["Through their 6 Te, Na1 and Na3 each share edges with 8 Na and 4 Ga, and corners with 2 Na (Na–Te–Na 178 to 179°) and 4 Ga. Through its 6 Te, Na2 shares edges with 6 Na, and corners with 6 Na (Na–Te–Na 178 to 179°) and 12 Ga. Through its 3 Te, Ga shares edges with 3 Na, and corners with 6 Na and 3 Ga (Ga–Te–Ga 106 to 107°).", "The relaxed crystal is itself among the listed phases, one built by analogy with a form of Na₂Ga₂Se₃.", "No moments survive from a start with parallel spins.", "The band gap is indirect, from a point near k = (0.1, 0.09, 0.46) to the zone-boundary point k = (0.5, 0.5, 0). The least direct gap lies at the zone-boundary point k = (0, 0, 0.5). Here k is in the reciprocal axes of the conventional cell."], "on_the_method": {"known_error": "On compounds with a large volume per atom in our tests, it missed measured formation enthalpies by 0.06 eV per atom and volumes by 1.7% on average. Its competing phases and elements may have used any of our builds. Put on one zero, their energies agreed within 0.13 meV per atom in nine of ten, but about one magnetic run in fifty ended in another state."}}, "run_times": {"relaxation_and_ground_state": ["The learned potential PET-MAD, first guess at the structure, which DFT may not use (14 atoms): 11 s on 4 vCPUs (Intel Xeon).", "r²SCAN+rVV10 single point, 2 runs (14 atoms): 14 s (18 k-points) and 26 s (3×3×3 k-mesh, spin-polarised) on 4 vCPUs (Intel Xeon).", "r²SCAN+rVV10 single point (14 atoms, 100 k-points): 10 s on 16 vCPUs (AMD EPYC).", "r²SCAN+rVV10 relaxation (14 atoms, 3×3×3 k-mesh, 6 steps): 10 s on 16 vCPUs (AMD EPYC).", "r²SCAN+rVV10 single point with band energies, 3 runs (14 atoms, 3×3×3 k-mesh): from 5 s (bands at 17 k-points) to 10 s (bands at 76 k-points) on 16 vCPUs (AMD EPYC), summing to 24 s.", "r²SCAN+rVV10 single point with band energies (14 atoms, 3×3×3 k-mesh, bands at 10 k-points): 24 s on 4 vCPUs (Intel Xeon).", "r²SCAN+rVV10+SOC single point with band energies (14 atoms, 18 k-points, bands at 10 k-points): 13 s on 16 vCPUs (Intel Xeon).", "Together these used 20 vCPU-minutes."]}}